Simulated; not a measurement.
{"formula": "ScRu2Al10", "space_group": "Cmcm", "property": "electric field gradients and quadrupole couplings", "method": {"name": "r²SCAN", "program": "dft", "known_error": "In our tests on 74 crystals, 83 quadrupole couplings of various elements lay typically 10% from the measured ones, and within 25% four times in five, though small ones can be far off."}, "notes": ["The gradients are for atoms at rest. Vzz is the tensor's principal value of largest size. A coupling is the size of eQVzz/h, for the isotope's tabulated quadrupole moment Q (Stone, IAEA, INDC(NDS)-0833, 2021). A site's number counts its element's sites in the structure's order."], "caution": "Some of these results are doubtful; see the notes after them.", "structure": {"cell": {"a": 8.99, "b": 10.126, "c": 8.996}, "sites": [["Sc", "4c", 0, 0.1327, 0.25], ["Ru", "8d", 0.25, 0.25, 0], ["Al", "8e", 0.2259, 0, 0], ["Al", "8f", 0, 0.1516, 0.599], ["Al", "8f", 0, 0.3748, 0.0474], ["Al", "8g", 0.1514, 0.6306, 0.25], ["Al", "8g", 0.2204, 0.3633, 0.25]], "relaxed_in": "r²SCAN", "starting_structure": "a calculated one from the Alexandria database"}, "values": {"sites": {"Sc": {"Vzz_1e21_V_per_m2": 1.18, "asymmetry": 0.89, "isotope": "45Sc", "quadrupole_coupling_size_MHz": 6.26, "highest_NQR_line_MHz": 1.23}, "Ru": {"Vzz_1e21_V_per_m2": -1.65, "asymmetry": 0.49, "isotope": "101Ru", "quadrupole_coupling_size_MHz": 18.3, "highest_NQR_line_MHz": 5.27}, "Al1": {"Vzz_1e21_V_per_m2": -4.15, "asymmetry": 0.01, "Vzz_axis": "along b (towards a neighbouring Ru)", "isotope": "27Al", "quadrupole_coupling_size_MHz": 14.7, "highest_NQR_line_MHz": 4.42}, "Al2": {"Vzz_1e21_V_per_m2": 2.38, "asymmetry": 0.32, "Vzz_axis": "at 67° to its shortest bond (to Al)", "isotope": "27Al", "quadrupole_coupling_size_MHz": 8.44, "highest_NQR_line_MHz": 2.48}, "Al3": {"Vzz_1e21_V_per_m2": 3.15, "asymmetry": 0.17, "Vzz_axis": "at 47° to its shortest bond (to Al)", "isotope": "27Al", "quadrupole_coupling_size_MHz": 11.2, "highest_NQR_line_MHz": 3.33}, "Al4": {"Vzz_1e21_V_per_m2": 0.54, "asymmetry": 0.06, "Vzz_axis": "towards a neighbouring Al", "isotope": "27Al", "quadrupole_coupling_size_MHz": 1.92, "highest_NQR_line_MHz": 0.575}, "Al5": {"Vzz_1e21_V_per_m2": 3.14, "asymmetry": 0.69, "Vzz_axis": "at 86° to its shortest bond (to Ru)", "isotope": "27Al", "quadrupole_coupling_size_MHz": 11.1, "highest_NQR_line_MHz": 3.1}}}, "ground_state": {"method": "r²SCAN", "program": "dft", "energy_above_hull_meV_per_atom": 3, "magnetic_order": "none"}, "notes_on_the_results": {"notes": ["By Löwdin's projections, Al1's p orbital along the axis of Vzz holds 0.82 electrons, and the two across it 0.67 each on average; Al3's p orbital along the axis of Vzz holds 0.62 electrons, and the two across it 0.77 each on average; Al5's p orbital along the axis of Vzz holds 0.66 electrons, and the two across it 0.79 each on average. These counts move charge from anions to cations, so they compare only between sites with like neighbours, and to about 0.03 electron. In our tests an imbalance of under 0.2 electron followed the gradient poorly.", "At Sc and Ru, a coarser mesh of k-points may change the gradient by up to a quarter, or by 0.04 × 10²¹ V/m² where it is small.", "Where the asymmetry is near 1, Vzz's sign and axis say little."]}, "run_times": {"this_property": ["r²SCAN single point with electric field gradients, 2 runs (26 atoms): 9 s (128 k-points) and 14 s (256 k-points) on 16 vCPUs (AMD EPYC).", "r²SCAN single point (26 atoms, 240 k-points): 18 s on 16 vCPUs (AMD EPYC).", "Together these used 11 vCPU-minutes."]}}